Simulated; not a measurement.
{"formula": "NdGeBO5", "space_group": "P2_1/c", "property": "large polarons", "method": {"name": "r²SCAN, by Fröhlich's model and Feynman's solution of it, from the band masses, the Born charges and the vibrations at Γ", "program": "our DFT code", "known_error": "In our tests on six simple semiconductors and halides, the electrons' coupling lay within 20% of the value that follows from measurements in five (listed by Devreese, arXiv:cond-mat/0004497) and was half of it in CuCl (whose measured phonon we took from memory), and holes, edges of d or f bands and compounds of Pb, Bi or Po weren't tested; none of those tests used our PAW files with 4f in the core."}, "notes": ["With 4f held in the core, the band edges are those of the other electrons, and the real crystal may have a 4f level between them.", "Masses are in electron masses, at the polar phonons' energy from each band edge, and α is the Fröhlich coupling. The model leaves out short-range forces, which can trap a carrier whatever its α.", "Here k is in the reciprocal vectors of the cell that is given.", "The remaining notes are on the crystal's structure and ground state.", "Nd is calculated as trivalent, with its 4f electrons held in the core, so their moment and levels are left out. Its PAW file is pslibrary's, regenerated with an added f projector that was set by agreement with VASP.", "The gap in r²SCAN is usually too narrow, but the 4f levels that are left out, above all Pr's and Tb's, can really lie inside a wide gap, and make the real one narrower still."], "caution": "Some of these results are doubtful; see the notes after them.", "structure": {"cell": {"a": 4.974, "b": 7.616, "c": 10.059, "beta": 91.95}, "sites": [["Nd", "4e", 0.0057, 0.1085, 0.18], ["Ge", "4e", 0.4728, 0.7342, 0.5757], ["B", "4e", 0.4553, 0.0963, 0.6689], ["O", "4e", 0.2239, 0.5892, 0.528], ["O", "4e", 0.266, 0.6048, 0.8113], ["O", "4e", 0.2985, 0.1596, 0.7963], ["O", "4e", 0.3323, 0.5794, 0.1495], ["O", "4e", 0.3386, 0.2142, 0.5637]], "relaxed_in": "r²SCAN", "starting_structure": "a measured one from the Crystallography Open Database"}, "values": {"electron_frohlich_coupling": 2.07, "electron_polaron_binding_meV": 146, "electron_polaron_mass_m_e": 0.78, "hole_frohlich_coupling": 8.42, "hole_polaron_binding_meV": null, "hole_polaron_mass_m_e": null, "mean_longitudinal_polar_phonon_meV": 69}, "ground_state": {"method": "r²SCAN", "program": "our DFT code", "energy_above_hull_meV_per_atom": 2, "magnetic_order_without_4f_moments": "none"}, "notes_on_the_results": {"notes": ["ε∞ is 3.37 and ε₀ is 9.84, and 1/ε∞ − 1/ε₀, as a mean over directions, is 0.195. The longitudinal polar modes that screen most lie between 32 and 142 meV. One mean stands for them only roughly.", "Electrons, at Γ: the conductivity mass is 0.52, and α uses ⟨√m⟩² = 0.52. Summed over the polar modes, α is 2.07, and with a mean phonon of 68 meV the length √(ħ/2mω) is 10.3 Å. The polaron is bound by 146 meV, and its mass is 0.78.", "Holes, at the zone-boundary point k = (0.5, 0, 0): the conductivity mass is 6.9, and α uses ⟨√m⟩² = 8.7. Summed over the polar modes, α is 8.42, and with a mean phonon of 69 meV the length √(ħ/2mω) is 2.5 Å. The polaron is bound by 718 meV, and its mass is 860. With the band's anisotropy, the coupling is taken to add to the polaron's mass as α = 10.21 would in a round band. By direction and band, the masses run from about 3.5 to 26 or more, so one mass stands for them only roughly. The polaron's binding and mass count as no value, since so strongly coupled a carrier may well trap itself and hop, which a large polaron's model doesn't describe. Another valley at a point near k = (0.08, 0, −0.25), 0.10 eV further from the gap, is left out."]}, "run_times": {"this_property": ["Our DFT code, r²SCAN DFPT Γ-point phonons, permittivity and Born charges with their ground state (32 atoms, 30 k-points, 48-point k-mesh for the field's response in a reduced basis): 24 min on 16 vCPUs (Intel Xeon).", "Our DFT code, r²SCAN single point with band energies, 4 runs (32 atoms, 30 k-points): from 8 s (bands at 10 k-points) to 59 s (bands at 105 k-points) on 16 vCPUs (Intel Xeon), summing to 2.4 min.", "Our DFT code, r²SCAN single point with band energies (32 atoms, 30 k-points, bands at 1 k-point): 15 s on 4 vCPUs (Intel Xeon).", "Together these used 7.0 vCPU-hours."]}}